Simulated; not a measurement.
{"formula": "MnNiGe", "space_group": "P6_3/mmc", "property": "magnetic ground state among collinear orders", "method": {"name": "r²SCAN", "program": "dft", "known_error": "On metals of V to Ni other than oxides and halides in our tests, it told rightly whether a magnet has a net moment or is an antiferromagnet in 82 of 96, made strong magnets' net moments 14% too large on average, and gave moments to 13 of 22 that have no magnetic order. Its competing phases and elements may have used one too. Put on one zero, their energies agreed within 0.13 meV per atom in nine of ten, but about one magnetic run in fifty ended in another state."}, "notes": ["The moments are spins alone, and a site's is that within a sphere whose radius is about 0.4 of its atom's shortest bond.", "r²SCAN can give a metal moments that are too large, or that the real one lacks, and can choose the wrong order.", "r²SCAN's large moments on Mn made several metals' volumes over 5% too large in our tests."], "caution": "Some of these results are doubtful; see the notes after them.", "structure": {"cell": {"a": 4.066, "c": 5.476}, "sites": [["Mn", "2a", 0, 0, 0], ["Ni", "2c", "1/3", "2/3", 0.25], ["Ge", "2d", "1/3", "2/3", 0.75]], "relaxed_in": "r²SCAN", "starting_structure": "a calculated one from the Materials Project"}, "values": {"magnetic_order": "antiferromagnetic", "kind_of_order_is_decided_in_this_method": true, "net_moment_μB_per_formula_unit": 0.0, "site_moments_μB": {"Mn": [3.76, -3.76], "Ni": [0.15, -0.15]}, "list_of_orders": [{"order": "spins opposed in half of the Mn–Mn pairs at 2.73 Å, none at 4.07 Å and none at 7.05 Å", "energy_meV_per_magnetic_atom": -16.7}, {"order": "the ground state's order (spins opposed in none of the Mn–Mn pairs at 2.73 Å, 2/3 at 4.07 Å and 2/3 at 7.05 Å)", "energy_meV_per_magnetic_atom": -13.6}, {"order": "spins opposed in none of the Mn–Mn pairs at 2.73 Å, 2/3 at 4.07 Å and 1/3 at 7.05 Å", "energy_meV_per_magnetic_atom": -5.6}, {"order": "parallel spins", "energy_meV_per_magnetic_atom": 0}, {"order": "spins opposed in all of the Mn–Mn pairs at 2.73 Å, none at 4.07 Å and none at 7.05 Å", "energy_meV_per_magnetic_atom": 87}]}, "ground_state": {"method": "r²SCAN", "program": "dft", "energy_above_hull_meV_per_atom": 39}, "notes_on_the_results": {"notes": ["By their coarse meshes of k-points, the list's energies can be several meV off.", "The crystal lies 39 meV per atom above another structure of this formula, one from our own calculations in space group P-62m.", "Spins are parallel out to 2.74 Å, and opposed in 2/3 of the Mn–Mn pairs at 4.07 Å and in 2/3 at 4.90 Å. The spins form alternating (100) layers, 3.5 Å apart.", "This is the lowest state found from seven collinear starts. The list's distances and energies, per Mn, are from rougher runs with fewer k-points, on the structure relaxed from parallel spins. With the two compared states relaxed and with the full k-points, this state lies 17.4 meV per Mn below parallel spins. The order that is lowest in the list ends 0.6 meV per Mn above this one. The list leaves out further states, from +60 up.", "By our own fit to the orders' energies, the couplings compete. So a non-collinear order, which this search leaves out, may be lower.", "In its magnetic order, a distortion strains the crystal by up to 0.6% and shifts atoms by up to 0.02 Å, which is averaged out in the structure that is given."]}}